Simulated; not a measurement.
{"title": "A matched pair for the selective deposition of Ru: RuCp₂, with no inhibitor, on oxidised Mo and on SiO₂", "precursor": "RuCp₂ [bis(cyclopentadienyl)ruthenium]", "co-reactant": "H₂ [hydrogen]", "series": ["Selective deposition: RuCp₂ [bis(cyclopentadienyl)ruthenium], with no inhibitor, on two surfaces. The first is each member in turn, and the second is amorphous SiO₂ with 4.1 OH per nm²", "Selective deposition: each precursor, with no inhibitor, on two surfaces. The first is amorphous MoO₃ with 4.1 OH per nm² (a model of molybdenum's native oxide), and the second is amorphous SiO₂ with 4.1 OH per nm²"], "method": "Plane-wave PAW DFT, on periodic slabs. Learned potentials quenched any glass and proposed the poses and paths, and r²SCAN+rVV10 refined the lowest, so it gives the structures, bond lengths and charges. The other functionals' energies are single points on those structures, with hybrids only where the slab has a gap. A lower pose or path may exist, and only a few sorts of first reaction were searched.", "known_errors": "Such calculations failed our test of whether they predict a measured selectivity. A kinetic rule, which we fixed beforehand, turned their energies into a call of growth on one surface, on the other, or with no selectivity. It was right for 22 of 50 published cases (44%), where always saying “no selectivity” is right for 25. Of the 25 selective cases it got 6 and had 3 backwards, and it called 9 of the other 25 selective. Where all the functionals agreed it was right for 19 of 38. On 24 further cases it got 11, as does that same guess. This tests the slabs, the energies and that rule together, and says nothing of any one energy's accuracy. The simpler comparisons of rates that are given here weren't tested themselves, and neither they nor the methods' agreement should be read as a forecast of whether or where a film grows. Each surface is one small, ideal patch, which is taken to stay as it is. A rate is that of the most reactive site that was found, however scarce, so a face with few such sites can seem as reactive as one with many. Steps, grain boundaries, dirt, later reactions, the precursor's decomposition in the gas and the growth of nuclei are left out, so a ratio of first steps' rates isn't a film's selectivity. This method's transition states missed our check against measurements: r²SCAN+rVV10 put 18 of 19, mostly of small molecules on silicon and metals, lower against the gas than experiments do, and was off by 0.38 eV on average (76% of their mean size, or 3.7 decades in a rate at 250 °C), and rev-vdW-DF2 by 0.30 eV (59%). A second check judged r²SCAN+rVV10's mean errors by pass marks that we fixed beforehand. Its measurements are mostly of small molecules, and its desorptions mostly of weakly bound ones, near 200 K. The 55 free-energy barriers to desorption from metals were 22% off, mostly too high, which passes, but is no better than guessing one value for all (rev-vdW-DF2 was 30% off, mostly too low, and misses). Without Au and Ag r²SCAN+rVV10's error is 32%, which would miss. The 31 on bare oxides and graphite were 18% off, which passes (rev-vdW-DF2 was 29% off, and misses). The 20 prefactors of desorption were 1.5 decades off, mostly too high, which only just passes, but is no better than guessing one value for all. The 16 free-energy barriers to a first reaction on metals were 26% off, mostly too low, which misses (rev-vdW-DF2 was 26% off, mostly too low, and misses). The 14 free-energy barriers to a layer's decomposition on metals were 51% off, mostly too high, which misses, and is no better than guessing one value for all (rev-vdW-DF2 was 50% off, and misses). The worst was four times too high, in a perfect layer that left its fragments no free site, and 3 more layers gave no value. The 10 chances that a precursor reacts at a collision were 4.2 decades off, too high in 8, which misses, and is no better than guessing one value for all (rev-vdW-DF2 was 4.0 decades off, too high in 8, and misses). About half of those references are our estimates from the dose that saturates a face, whereas the calculation is for its best site. The 12 chances that H₂ or CH₄ reacts at a collision with a metal were 1.6 decades off, too high in 12, which passes (rev-vdW-DF2 was 1.0 decades off, too high in 10, and passes). The 43 full layers' densities were 27% off, which misses. On metals the outcome was right for 42 of 43 molecules that react on heating, and 18 of 27 that leave whole, which misses. Another 5 of its slowest cases hadn't ended. No rate was checked for a precursor of Mo, Ru or Hf, on a native oxide, or for any precursor on a layer. The SiO₂ slab isn't in its lowest form. The values here count from the slab as it was prepared, unless they say otherwise.", "definitions": "Energies are electronic ones, in eV, with no zero-point term. A binding energy, a top and a reaction energy count from the surface and the molecule apart, and are negative where they lie lower. A reaction's top is its highest saddle, or what stands in for one, and its products may lie higher still. Its barrier is that top above the whole molecule's bound state, as it's given. No barrier was searched between that state and the gas or a path's start, so the desorption barrier is taken as the binding's size. A reaction's values are those of the site where its path was followed, and its product may lie lower at another. A table of the fastest reaction's rates takes each method's own fastest at each temperature. A star marks what is bound to the surface, and ·H a molecule or ligand that has taken up a hydrogen.", "rates": {"about": "Rates are by transition-state theory, from each named method's energies on r²SCAN+rVV10's structures, with a value for each temperature. The spread is the range of the methods' logarithms. rev-vdW-DF2 and optB88-vdW are close kin, so their agreement shows little. Gases are ideal, with their translation, rigid rotation, symmetry number and spin. Calculated vibrations are r²SCAN+rVV10's harmonic ones, of the whole molecule and of the surface's light atoms that it engages. A small imaginary one counts as real, and any under 50 cm⁻¹ is raised to that. Estimated vibrations come from a rule of ours, which turns a gas's rigid motions into soft vibrations and is fitted to calculated ones, so their prefactors are only typical ones. On 919 calculated states, most of them outside that fit, it misses the free energy's thermal part by 12% on average (about 13-fold in a rate at 280 °C), and by far more with bulky ligands, so it's shifted to match a like calculated state where there is one. Every site is taken to cover 0.2 nm², to match the calculated one, to ignore its neighbours and to trap each molecule that strikes it while it's empty. Desorption follows from that by detailed balance. “At once” marks a constant over kT/h, about 10¹³ s⁻¹, where this theory fails and no spread is given. A reaction's rate is how fast an unreacted site is converted for good, if that were its only reaction. A product can fall back until its by-product leaves, or until a further step uses it up, which is assumed to take a second. Only the time that a site spends unreacted is counted, so a rate can exceed that step's. The rate includes the wait for a molecule, so it can't exceed the collisions, and methods that all reach that limit may still differ on the barrier. Tunnelling, other conformers and a weakly bound molecule's free gliding are left out, so the spread isn't the whole error. These are single steps on an ideal face, and not rates of growth.", "celsius": [150, 250, 350], "pressures_Pa": {"co-reactant": 100}}, "surfaces": {"oxidised Mo": {"is": "amorphous MoO₃ with 4.1 OH per nm² (a model of molybdenum's native oxide)", "note": "This is one patch of 1.5 nm² of one glass, whose sites differ from each other and from other patches'. It has a hollow about 5 Å deep. All of its Mo is Mo(VI), where a real native oxide has lower oxides and the metal beneath it, which can take or give electrons.", "slab's_band_edges_from_the_vacuum_eV": {"r²SCAN+rVV10": {"highest_filled": -8.36, "lowest_empty": -6.07}, "HSE06-D3(BJ)": {"highest_filled": -9.15, "lowest_empty": -5.84}}}, "SiO₂": {"is": "amorphous SiO₂ with 4.1 OH per nm²", "note": "This is one patch of 1.5 nm² of one glass, whose sites differ from each other and from other patches'. It has strained small rings, and hollows about 5 Å deep.", "slab's_band_edges_from_the_vacuum_eV": {"r²SCAN+rVV10": {"highest_filled": -8.15, "lowest_empty": -1.93}, "HSE06-D3(BJ)": {"highest_filled": -9.09, "lowest_empty": -1.75}}}}, "co_reactant_on_the_clean_surface": {"oxidised Mo": {"cell": "1.46 nm², 105 atoms before the gas, 1×1 k-points and 540 eV", "doubts": ["Some of these results are doubtful; see the notes after them."], "whole_molecule": {"shortest_distances_Å": {"its H to the face's H": 2.06}, "bader_charge_of_the_bound_molecule_e": 0.01, "binding_energy_eV": {"r²SCAN+rVV10": -0.12, "rev-vdW-DF2": -0.12, "optB88-vdW": -0.14, "HSE06-D3(BJ)": -0.16, "ωB97M-V": -0.12, "spread": "0.04 eV (33%)"}, "vibrations": "calculated", "desorption": {"log10_rate_constant_per_second": {"r²SCAN+rVV10": ["at once", "at once", "at once"], "rev-vdW-DF2": ["at once", "at once", "at once"], "optB88-vdW": [12.8, 12.9, 13.0], "HSE06-D3(BJ)": [12.6, 12.7, 12.8], "ωB97M-V": ["at once", "at once", 13.1]}}}, "fastest_reaction_by_r²SCAN+rVV10_at_250_C": {"equation": "OH* + H₂ → H* + H₂O", "doubts": ["Its top is the highest structure on the lowest way through all that DFT's search calculated, and may be no true saddle.", "Some of these results are doubtful; see the notes after them."], "sort": "condensation of its H–H with the face's O–H group", "lengths_at_its_top_Å": {"H–H, parting": 1.04, "H–O, forming": 1.22, "Mo–H, forming": 2.0}, "barrier_eV": {"r²SCAN+rVV10": 1.15, "rev-vdW-DF2": 1.14, "optB88-vdW": 1.17, "HSE06-D3(BJ)": 1.1, "ωB97M-V": 1.41, "spread": "0.31 eV (27%)"}, "top_eV": {"r²SCAN+rVV10": 1.03, "rev-vdW-DF2": 1.02, "optB88-vdW": 1.03, "HSE06-D3(BJ)": 0.94, "ωB97M-V": 1.29, "spread": "0.35 eV (34%)"}, "reaction_energy_with_the_by_product_in_the_gas_eV": {"r²SCAN+rVV10": 1.98, "rev-vdW-DF2": 1.87, "optB88-vdW": 1.92, "HSE06-D3(BJ)": 1.58, "ωB97M-V": 1.69, "spread": "0.40 eV (20%)"}, "desorption_barrier_of_the_by_product_eV": {"r²SCAN+rVV10": 1.81, "rev-vdW-DF2": 1.64, "optB88-vdW": 1.67, "HSE06-D3(BJ)": 1.67, "ωB97M-V": 1.6, "spread": "0.21 eV (12%)"}, "vibrations": "calculated", "log10_prefactor_per_second_at_250_C": 10.7, "notes_on_the_results": {"doubts": ["An approximate top stands in for its transition state, so its rate is rough."]}}, "log10_rate_of_the_fastest_reaction_per_site_per_second": {"rev-vdW-DF2": [-14.7, -11.6, -8.6], "optB88-vdW": [-15.0, -12.1, -9.0], "HSE06-D3(BJ)": [-11.1, -8.8, -6.3], "ωB97M-V": [-13.1, -7.5]}, "other_reactions": [{"equation": "H₂ → H* + H*", "doubts": ["Some of these results are doubtful; see the notes after them."], "r²SCAN+rVV10": {"top_eV": 1.52, "reaction_energy_eV": 1.02}, "notes_on_the_results": {"doubts": ["At 250 °C its product mostly falls back.", "Its reaction energy is that of a lower form of the product, to which no way was calculated."]}}], "notes_on_the_results": {"doubts": ["D3's coefficients for Mo switch near these structures, by a step of about 0.18 eV for each such atom, so HSE06-D3(BJ)'s values are less sure."]}}}, "co_reactant_on_what_the_precursor_leaves_at_250_C": {"oxidised Mo": {"the_fragment": "It's the product of RuCp₂ → C₁₀H₉Ru* + H*, by C–H scission, and then H₂O leaves to the gas, taking the face's OH with it. The fragment is taken as given. By r²SCAN+rVV10 at 250 °C and 10 Pa it forms at 10^-4.3 s⁻¹ for each site. That first reaction has doubts of its own. An atom that is called the face's may be the fragment's.", "cell": "1.46 nm², 123 atoms before the gas, 1×1 k-points and 540 eV", "doubts": ["Some of these results are doubtful; see the notes after them."], "whole_molecule": "No adsorbed state in which it stays whole is given.", "fastest_reaction_by_r²SCAN+rVV10_at_250_C": {"equation": "Ru(C₅H₅)(C₅H₄)* + H₂ → RuH(C₅H₄)* + CpH", "doubts": ["Some of these results are doubtful; see the notes after them."], "sort": "transfer of its hydrogen to the fragment's C₅H₅", "lengths_at_its_top_Å": {"H–H, parting": 0.82, "H–C, forming": 2.76, "Ru–H, forming": 1.89}, "top_eV": {"rev-vdW-DF2": 0.83, "optB88-vdW": 0.77, "HSE06-D3(BJ)": 1.1}, "reaction_energy_with_the_by_product_in_the_gas_eV": {"r²SCAN+rVV10": 2.17, "rev-vdW-DF2": 2.03, "optB88-vdW": 2.04, "HSE06-D3(BJ)": 2.43, "spread": "0.40 eV (18%)"}, "the_same_with_the_product_settled_to_a_lower_form_which_the_rates_do_not_use_eV": {"r²SCAN+rVV10": 1.28, "rev-vdW-DF2": 1.55, "optB88-vdW": 1.54, "HSE06-D3(BJ)": 1.38, "spread": "0.27 eV (21%)"}, "desorption_barrier_of_the_by_product_eV": {"r²SCAN+rVV10": 1.65, "rev-vdW-DF2": 1.17, "optB88-vdW": 1.25, "HSE06-D3(BJ)": 1.75, "spread": "0.58 eV (35%)"}, "vibrations": "calculated", "notes_on_the_results": {"doubts": ["Another proposed path, which might be lower, came to nothing in DFT.", "The total spin changes on its way, and that crossing wasn't calculated.", "Its rate has the by-product leave before the product takes its settled form. If the two go together, the reaction may last more readily than its rate says, by up to 7.7 decades in r²SCAN+rVV10 at 250 °C."]}}, "log10_rate_of_the_fastest_reaction_per_site_per_second": {"r²SCAN+rVV10": [-17.2, -12.6, -9.2], "rev-vdW-DF2": [-15.9, -11.2, -8.1], "optB88-vdW": [-16.0, -11.3, -8.1], "HSE06-D3(BJ)": [-19.3, -15.1, -11.3], "spread": [3.4, 3.9, 3.2]}, "notes_on_the_results": {"doubts": ["No bound state of the whole molecule was found.", "D3's coefficients for Mo switch near these structures, by a step of about 0.17 eV for each such atom, so HSE06-D3(BJ)'s values are less sure."]}}, "SiO₂": {"the_fragment": "It's the product of O–H* + RuCp₂ → O–Ru(C₅H₅)* + CpH. The fragment is taken as given. An atom that is called the face's may be the fragment's.", "cell": "1.45 nm², 111 atoms before the gas, 1×1 k-points and 540 eV", "whole_molecule": {"shortest_distances_Å": {"its H to the face's Ru": 1.76}, "its_most_stretched_bond": "H–H, by 13%", "bader_charge_of_the_bound_molecule_e": -0.02, "binding_energy_eV": {"r²SCAN+rVV10": -0.39, "rev-vdW-DF2": -0.32, "optB88-vdW": -0.32, "HSE06-D3(BJ)": -0.38, "ωB97M-V": -0.4, "spread": "0.08 eV (21%)"}, "vibrations": "calculated", "desorption": {"log10_prefactor_per_second_at_250_C": 15.2, "log10_rate_constant_per_second": {"r²SCAN+rVV10": [11.8, 12.4, 12.9], "rev-vdW-DF2": [12.6, "at once", "at once"], "optB88-vdW": [12.6, "at once", "at once"], "HSE06-D3(BJ)": [11.9, 13.0], "ωB97M-V": [11.7, 12.3, 12.8]}}}, "fastest_reaction_by_r²SCAN+rVV10_at_250_C": {"equation": "Ru(C₅H₅)* + H₂ → RuH* + CpH", "doubts": ["Some of these results are doubtful; see the notes after them."], "sort": "transfer of its hydrogen to the fragment's C₅H₅", "lengths_at_its_top_Å": {"H–H, parting": 3.1, "H–C, forming": 1.1, "Ru–H, forming": 1.58}, "barrier_eV": {"r²SCAN+rVV10": 1.33, "rev-vdW-DF2": 1.29, "optB88-vdW": 1.24, "HSE06-D3(BJ)": 1.42, "ωB97M-V": 1.52, "spread": "0.28 eV (21%)"}, "top_eV": {"r²SCAN+rVV10": 0.94, "rev-vdW-DF2": 0.97, "optB88-vdW": 0.92, "HSE06-D3(BJ)": 1.04, "ωB97M-V": 1.13, "spread": "0.21 eV (22%)"}, "reaction_energy_with_the_by_product_in_the_gas_eV": {"r²SCAN+rVV10": 4.0, "rev-vdW-DF2": 4.14, "optB88-vdW": 4.1, "HSE06-D3(BJ)": 3.87, "ωB97M-V": 3.74, "spread": "0.40 eV (10%)"}, "the_same_with_the_product_settled_to_a_lower_form_which_the_rates_do_not_use_eV": {"r²SCAN+rVV10": 2.6, "rev-vdW-DF2": 2.95, "optB88-vdW": 2.92, "HSE06-D3(BJ)": 2.49, "ωB97M-V": 2.49, "spread": "0.46 eV (18%)"}, "desorption_barrier_of_the_by_product_eV": {"r²SCAN+rVV10": 4.0, "rev-vdW-DF2": 4.05, "optB88-vdW": 4.04, "HSE06-D3(BJ)": 3.75, "ωB97M-V": 3.51, "spread": "0.54 eV (14%)"}, "vibrations": "calculated", "log10_prefactor_per_second_at_250_C": 12.4, "notes_on_the_results": {"doubts": ["By r²SCAN+rVV10 at 250 °C its product mostly falls back, so its rate rests on the assumed further step, and would be higher if that is quicker.", "Another proposed path, which might be lower, came to nothing in DFT."]}}, "log10_rate_of_the_fastest_reaction_per_site_per_second": {"r²SCAN+rVV10": [-12.3, -11.9, -11.7], "rev-vdW-DF2": [-13.2, -12.7, -12.3], "optB88-vdW": [-12.9, -12.4, -12.1], "HSE06-D3(BJ)": [-13.6, -12.9], "ωB97M-V": [-15.0, -14.1, -13.5]}, "other_reactions": [{"equation": "Ru(C₅H₅)* + H₂ → RuH(C₅H₅)* + H*, with that H on an atom that held the fragment", "r²SCAN+rVV10": {"top_eV": 0.51, "reaction_energy_eV": 0.4}, "notes_on_the_results": {"doubts": ["At 250 °C its product mostly falls back."]}}]}}, "comparison": {"about": "These are calculated steps on ideal slabs, and no forecast of whether or where a film grows, even where the methods agree. A rule that we built on such steps called 22 of 50 published cases of selective deposition rightly (44%), where always saying “no selectivity” gets 25. What follows comes from the same states as the rates above. The precursor's uptake is how often an empty site gains it for at least a second. Where the bound molecule stays that long, every collision is assumed to count, less any that a calculated saddle before that state turns back. Otherwise it's the collisions times the chance of its likeliest reaction that leaves its central atom there. It has a range where a product can fall back or carry that atom off, or where the whole molecule, if it ignored its neighbours, would fill most sites but leaves within a second, as the further step that uses that state up takes a second or no time. Where r²SCAN+rVV10 has a by-product leave within that second, its calculated exit is the further step, and gives no range.", "log10_of_the_precursor's_uptake_on_oxidised Mo_over_that_on_SiO₂": {"r²SCAN+rVV10": ["2.7 to 17.2"], "rev-vdW-DF2": ["0.8 to 5.1", 3.9, 2.6], "optB88-vdW": ["-0.3 to 13.1", 3.8, 2.6], "HSE06-D3(BJ)": ["3.0 to 18.2", "4.5 to 14.7", 3.2]}, "at_250_C": "By r²SCAN+rVV10, on oxidised Mo the precursor is taken up by reacting (RuCp₂ → C₁₀H₉Ru* + H*, by C–H scission, and then H₂O leaves to the gas, taking the face's OH with it), at very roughly 10^-4 s⁻¹. On oxidised Mo the top is no saddle, so the rate is rough. On oxidised Mo part of that reaction's way has no calculated top, so the rate may be too high. On oxidised Mo that reaction may have an easier way than the one that is given, so the rate may be too low. On SiO₂ the precursor is taken up by reacting (O–H* + RuCp₂ → O–Ru(C₅H₅)* + CpH), at under 10^-10 s⁻¹. Its calculated uptake is at least tenfold faster on oxidised Mo by all 4 methods. It's under 10^-4 s⁻¹ on both by r²SCAN+rVV10 and rev-vdW-DF2."}, "run_times": {"about": "Measured hours of all the calculations that this pair draws on, most of which other records share. A card is a GPU.", "programs": ["dft", "dft", "PET-MAD-S 1.6.0", "simple-dftd3 1.7"], "r²SCAN+rVV10": {"core_hours": 2201.81}, "rev-vdW-DF2": {"core_hours": 61.21}, "optB88-vdW": {"core_hours": 56.8}, "HSE06-D3(BJ)": {"core_hours": 166.82, "card_hours": 0.14}, "ωB97M-V": {"core_hours": 95.91, "card_hours": 0.34}, "searches, and other runs": {"core_hours": 312.81, "card_hours": 0.34}}}